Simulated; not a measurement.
{"formula": "CsHIF7", "space_group": "P-1", "property": "refractive index and optical absorption", "method": {"name": "r²SCAN by independent particles, moved to HSE06's gap, without excitons, local fields, phonons or spin–orbit coupling", "program": "dft", "known_error": "In our tests on 54 crystals with direct gaps over 1.2 eV, it missed the refractive index measured below the gap by 3% on average, while Abbe numbers were about a quarter too high, and absorption near the edge was often only half the measured."}, "notes": ["If p, d or f levels of I form a band edge, spin–orbit coupling mixes them, which can brighten a weak or forbidden transition, though not one that parity forbids, and can shrink the spread between polarisations.", "The onsets rest on HSE06's gap, which is too narrow in such halides, and leave out excitons, which lower a real edge and so take back part of that error. In our tests on five, that gap lay from 1.5 eV under the measured edge of absorption to 0.3 above it.", "Coordinates of k are in the reciprocal axes of the conventional cell.", "The remaining notes are on the crystal's structure and ground state.", "The gap of a halide in r²SCAN is typically 25 to 35% too narrow, by our tests.", "With spin–orbit coupling a gap in r²SCAN is usually too narrow, so it needn't be nearer the real one than the gap without."], "caution": "Some of these results are doubtful; see the notes after them.", "values": {"refractive_index_at_long_wavelengths": 1.55, "electronic_permittivity": 2.4, "refractive_index_at_589_nm": 1.57, "refractive_index_at_589_nm_by_polarisation": {"at 58° from c": 1.53, "at 34° from a": 1.57, "at 21° from b": 1.6}, "birefringence_at_long_wavelengths": 0.073, "birefringence_at_589_nm": 0.076, "abbe_number": 45, "onset_of_direct_absorption_at_1_per_μm_eV": 6.45, "onset_above_band_gap_eV": 0.01, "onset_of_direct_absorption_at_10_per_μm_eV": 6.49, "direct_absorption_at_589_nm_per_μm": 0, "efficiency_of_an_ideal_solar_cell_0.5_μm_thick_by_direct_absorption_percent": 0.0}, "structure": {"cell": {"a": 5.324, "b": 8.197, "c": 8.442, "alpha": 108.7, "beta": 106.31, "gamma": 92.14}, "sites": [["Cs", "2i", 0.1556, 0.3307, 0.2264], ["H", "2i", 0.1883, 0.7147, 0.5559], ["I", "2i", 0.3041, 0.1471, 0.7315], ["F", "2i", 0.0583, 0.8469, 0.5317], ["F", "2i", 0.115, 0.3307, 0.8327], ["F", "2i", 0.2264, 0.0367, 0.8886], ["F", "2i", 0.2716, 0.6165, 0.5852], ["F", "2i", 0.41, 0.9895, 0.2913], ["F", "2i", 0.4346, 0.7263, 0.0569], ["F", "2i", 0.4722, 0.3068, 0.6554]], "relaxed_in": "r²SCAN", "starting_structure": "a measured one from the Crystallography Open Database"}, "ground_state": {"method": "r²SCAN", "program": "dft", "energy_above_hull_meV_per_atom": 0, "magnetic_order": "none"}, "notes_on_the_results": {"notes": ["Every transition is moved up by 1.05 eV, which makes the least direct gap 6.45 eV, as in HSE06. That is also its band gap, to within 0.02 eV.", "The transition across r²SCAN's least direct gap, at the zone-boundary point k = (0.5, 0, −0.5), is forbidden or nearly so: its Kane energy 2|p|²/m is under 0.01 eV. The first transition at that point whose mean Kane energy is 1 eV or more lies 0.24 eV higher. But absorption is strong just above that gap, so the transition across the least direct gap doesn't describe the edge.", "Some polarisation reaches 1 per μm at 6.45 eV, and at 6.68 eV all of them do, a spread of 0.23 eV. The first polarisation lies at 52° from c and the last at 12° from b, 85° apart.", "Up to 13 eV, the mean ε₂, smoothed, has 6 peaks, of which the lowest in energy and the most prominent are 3.1 at 6.8 eV, 1.9 at 8.7 eV, 3.0 at 10.3 eV and 1.4 at 10.9 eV.", "Spin–orbit coupling, which is left out, narrows the least direct gap by 0.37 eV, and may move the onsets by as much."]}, "run_times": {"this_property": ["HSE06 single point with band energies (20 atoms, 16 k-points, bands at 4 k-points): 22 s on 16 vCPUs (AMD EPYC).", "r²SCAN single point with independent-particle optics, 2 runs (20 atoms, 60 k-points): 16 s (1 k-point for the optics, 42 empty bands) and 6.5 min (68 empty bands) on 16 vCPUs (AMD EPYC).", "Together these used 1.9 vCPU-hours."]}}